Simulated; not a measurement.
{"material": "RuB₂ on diamond(001)", "family": "contacts to diamond", "design": {"semiconductor": "diamond", "face": "(001)", "contact": "RuB2", "termination": null}, "name": "RuB₂ on diamond(001)", "semiconductor": "diamond", "semiconductor_face": "(001)", "contact": "RuB2", "contact_structure": "relaxed from COD 1510818", "contact_space_group": "Pmmn", "spin": "none, so any magnetic order is left out", "terminating_element": null, "segregated_element": null, "method": "Periodic cells of alternating semiconductor and contact, each with two interfaces and its own orientation of the contact, which takes the strain. The learned potential PET-MAD chose each cell's endings and arrangement. Our DFT code then relaxed all but the semiconductor's middle in r²SCAN (PAW, 480 eV). A barrier joins r²SCAN's Fermi level to the bulk's HSE06 band edges through the electrostatic potential in that middle, with spin–orbit coupling in the valence edge. It and the interface energy are means of the cell's two interfaces. The interface energy is against the bulk semiconductor and the strained contact, whose strain energy is the learned potential's, at the chemical potentials given, which are in the middle of any range that is left free, and against the pure element for any added atoms. That with no reservoir has each cell at the potentials that favour it least, of those that the two crystals allow. A relaxation has settled once its forces are under 0.12 eV/Å and the next step promises under 0.03 eV, or once they are under 0.35 eV/Å and two steps have gained under 0.03 eV.", "check_against_measurements": {"summary": "This method failed its comparison with measurements on such contacts. Against published hole barriers of 38 contacts on bare or terminated diamond, it was 0.62 eV off (root mean square), and 0.31 eV too high on average. The difference between two contacts or terminations was 0.66 eV off, which ties with the 0.67 eV of predicting none. Compounds and interface energies are unchecked. That comparison came before terminated faces were made to keep their order, and a rerun of most of those cases was no better. The calculated gap is 5.30 eV, against a measured 5.47 (as quoted by Baumann and Nemanich, Journal of Applied Physics 83, 2072, 1998). So these values are this method's, and aren't known to be a real contact's.", "properties": {}}, "notes": ["with one cell, the barrier is that of the arrangement found, and another search could give a different one", "every interface is clean and at 0 K; the search lets the outer 3 to 4 Å of each crystal mix, which for a reactive metal can take up most or all of the contact, as that may be only 11 Å thick", "the search is short and can miss the lowest arrangement, and the barriers have no image lowering or band bending", "the k-mesh is shifted to leave out the zone's centre, so states at a band's very edge aren't sampled; a negative barrier means that the Fermi level lies in the band, and its size is rough", "VASP supplied the band edges' small steps from the k-mesh to the true extrema, and the spin–orbit shift"], "caution": "Some of these results are doubtful; see the notes after them.", "electron_barrier_eV": 4.59, "hole_barrier_eV": 0.7, "hse06_band_gap_eV": 5.3, "interface_energy_J_per_m2": 4.42, "interface_energy_with_no_reservoir_J_per_m2": 4.64, "values_are": "means over the cells", "cells_without_a_result": 0, "barrier_standard_error_eV": 0.14, "barrier_standard_error_is": "from the 0.14 eV by which such a contact's cells usually scatter", "chemical_potentials_against_the_elements_eV": {"C": 0.0, "Ru": -0.47, "B": -0.23}, "cells": [{"contact_face": "(111)", "contact_strains_percent": [4.1, -5.4], "area_angstrom2": 50.7, "formula": "C150B54Ru24", "electron_barrier_eV": 4.59, "hole_barrier_eV": 0.7, "interface_energy_J_per_m2": 4.42, "rough_electron_barriers_at_the_semiconductors_upper_and_lower_faces_from_the_field_in_its_middle_eV": [4.73, 4.46], "k_mesh": [6, 4, 1], "largest_force_eV_per_angstrom": 0.265, "relaxation_settled": true, "thickest_mixed_layer_angstrom": 0.0, "contact_atoms": 78, "contact_atoms_over_3.6_angstrom_from_the_semiconductors": 45, "structure_from_the_learned_potential": {"lattice_angstrom": [[-5.035, 0.0, 0.0], [-2.518, -10.071, 0.0], [-2.996, -2.979, 30.827]], "species": ["Ru", "Ru", "B", "B", "B", "B", "B", "B", "B", "Ru", "B", "Ru", "B", "Ru", "Ru", "B", "B", "B", "B", "B", "B", "C", "C", "C", "C", "C", "C", "C", "C", "C", "C", "C", "C", "C", "C", "C", "C", "C", "C", "C", "C", "C", "C", "C", "C", "C", "C", "C", "C", "C", "C", "C", "C", "C", "C", "C", "C", "C", "C", "C", "C", "C", "C", "C", "C", "C", "C", "C", "C", "C", "C", "C", "C", "C", "C", "C", "C", "C", "C", "C", "C", "C", "C", "C", "C", "C", "C", "C", "C", "C", "C", "C", "C", "C", "C", "C", "C", "C", "C", "C", "C", "C", "C", "C", "C", "C", "C", "C", "C", "C", "C", "C", "C", "C", "C", "C", "C", "C", "C", "C", "C", "C", "C", "C", "C", "C", "C", "C", "C", "C", "C", "C", "C", "C", "C", "C", "C", "C", "C", "C", "C", "C", "C", "C", "C", "C", "C", "C", "C", "C", "C", "C", "C", "C", "C", "C", "C", "C", "C", "C", "C", "C", "C", "C", "C", "C", "C", "C", "C", "C", "B", "C", "B", "B", "B", "B", "B", "B", "Ru", "Ru", "B", "Ru", "Ru", "B", "B", "B", "B", "B", "Ru", "B", "B", "Ru", "Ru", "Ru", "B", "B", "B", "B", "B", "B", "B", "B", "Ru", "Ru", "Ru", "Ru", "B", "B", "B", "B", "B", "B", "B", "B", "Ru", "Ru", "Ru", "Ru", "B", "B", "B", "B", "B", "B", "B", "B", "Ru", "Ru"], "cartesian_positions_angstrom": [[-7.247, -9.62, -12.243], [-3.498, -4.609, -12.159], [-3.328, -1.131, -12.088], [-2.037, -6.154, -12.08], [-5.428, -8.402, -11.52], [-1.81, -3.349, -11.458], [-2.115, -7.724, -11.154], [-3.597, -2.726, -11.093], [-5.726, -9.904, -10.744], [-5.394, -6.421, -10.71], [-2.006, -4.922, -10.696], [-1.893, -1.437, -10.582], [-4.935, -0.287, -10.239], [-5.279, -3.66, -10.129], [-3.738, -8.794, -10.064], [-3.607, -5.236, -9.519], [-3.797, -2.145, -9.394], [-6.722, -7.346, -9.33], [-3.594, -0.469, -9.251], [-3.491, -6.922, -9.212], [-1.715, -5.573, -9.214], [-3.775, -4.592, -8.009], [-3.775, -2.933, -7.99], [-1.237, -3.034, -7.989], [-6.324, -8.028, -7.964], [-3.759, -9.553, -7.953], [-3.788, -7.899, -7.928], [-6.268, -9.672, -7.929], [-1.293, -4.684, -7.932], [-2.5, -2.614, -7.189], [-5.036, -2.621, -7.164], [-2.518, -9.972, -7.148], [-5.038, -4.968, -7.152], [-5.063, -7.635, -7.132], [-5.008, -9.957, -7.125], [-2.546, -4.939, -7.099], [-2.512, -7.66, -7.08], [-5.043, -1.264, -6.34], [-2.49, -1.254, -6.336], [-5.045, -6.298, -6.314], [-2.523, -6.301, -6.292], [-5.035, -3.783, -6.164], [-2.518, -3.773, -6.151], [-5.034, -8.799, -6.138], [-2.52, -8.819, -6.126], [-3.767, -1.267, -5.414], [-1.254, -1.267, -5.398], [-6.299, -6.286, -5.378], [-3.784, -6.304, -5.378], [-1.256, -3.771, -5.302], [-3.776, -3.772, -5.308], [-6.293, -8.813, -5.286], [-3.779, -8.813, -5.282], [-3.776, -2.514, -4.46], [-3.772, -0.01, -4.456], [-1.257, -2.508, -4.455], [-1.26, -5.04, -4.446], [-3.776, -5.042, -4.45], [-1.262, -0.012, -4.451], [-3.78, -7.546, -4.442], [-6.296, -7.547, -4.442], [-5.036, -10.071, -3.561], [-5.036, -7.553, -3.561], [-5.036, -5.036, -3.561], [-2.518, -10.071, -3.561], [-2.518, -7.553, -3.561], [-2.518, -5.036, -3.561], [-2.518, -2.518, -3.561], [-5.036, -2.518, -3.561], [-5.036, -8.812, -2.67], [-5.036, -6.294, -2.67], [-5.036, -3.777, -2.67], [-2.518, -8.812, -2.67], [-2.518, -6.294, -2.67], [-2.518, -3.777, -2.67], [-2.518, -1.259, -2.67], [-5.036, -1.259, -2.67], [-1.259, -1.259, -1.78], [-3.777, -8.812, -1.78], [-3.777, -6.294, -1.78], [-3.777, -1.259, -1.78], [-6.294, -8.812, -1.78], [-6.294, -6.294, -1.78], [-1.259, -3.777, -1.78], [-3.777, -3.777, -1.78], [-3.777, -10.071, -0.89], [-3.777, -7.553, -0.89], [-3.777, -5.036, -0.89], [-3.777, 0.0, -0.89], [-6.294, -7.553, -0.89], [-6.294, -5.036, -0.89], [-1.259, -2.518, -0.89], [-3.777, -2.518, -0.89], [-5.036, -2.518, 0.0], [-2.518, -10.071, 0.0], [-2.518, -7.553, 0.0], [-2.518, -2.518, 0.0], [-5.036, -10.071, 0.0], [-5.036, -7.553, 0.0], [-5.036, -5.036, 0.0], [-2.518, -5.036, 0.0], [-5.036, -1.259, 0.89], [-2.518, -8.812, 0.89], [-2.518, -6.294, 0.89], [-2.518, -1.259, 0.89], [-5.036, -8.812, 0.89], [-5.036, -6.294, 0.89], [-5.036, -3.777, 0.89], [-2.518, -3.777, 0.89], [-3.777, -3.777, 1.78], [-3.777, -1.259, 1.78], [-6.294, -8.812, 1.78], [-1.259, -3.777, 1.78], [-1.259, -1.259, 1.78], [-3.777, -8.812, 1.78], [-3.777, -6.294, 1.78], [-6.294, -6.294, 1.78], [-3.777, -2.518, 2.67], [-6.294, -10.071, 2.67], [-6.294, -7.553, 2.67], [-1.259, -2.518, 2.67], [-3.777, -10.071, 2.67], [-3.777, -7.553, 2.67], [-3.777, -5.036, 2.67], [-1.259, -5.036, 2.67], [-2.518, -5.036, 3.561], [-2.518, -2.518, 3.561], [-5.036, -10.071, 3.561], [-5.036, -5.036, 3.561], [-5.036, -2.518, 3.561], [-2.518, -10.071, 3.561], [-2.518, -7.553, 3.561], [-5.036, -7.553, 3.561], [-2.518, -1.261, 4.434], [-5.035, -1.26, 4.446], [-2.512, -3.786, 4.449], [-5.032, -8.807, 4.448], [-2.521, -8.806, 4.45], [-5.025, -3.782, 4.451], [-5.025, -6.292, 4.459], [-2.524, -6.291, 4.462], [-1.252, -3.777, 5.317], [-6.294, -8.816, 5.317], [-6.286, -6.287, 5.316], [-3.765, -1.292, 5.319], [-1.273, -1.24, 5.328], [-3.787, -8.79, 5.361], [-3.766, -3.793, 5.364], [-3.775, -6.283, 5.407], [-3.766, -0.051, 6.154], [-1.267, -2.49, 6.17], [-6.304, -7.522, 6.181], [-6.272, -5.044, 6.201], [-3.766, -2.564, 6.251], [-3.79, -10.026, 6.245], [-3.752, -5.017, 6.329], [-3.786, -7.562, 6.316], [-5.089, -2.516, 7.06], [-5.006, -0.001, 7.054], [-2.456, -2.549, 7.147], [-2.417, -5.019, 7.17], [-5.078, -10.046, 7.148], [-2.473, -7.579, 7.158], [-5.127, -7.541, 7.178], [-5.082, -5.013, 7.198], [-5.034, -1.244, 7.841], [-7.099, -8.853, 7.847], [-5.572, -8.824, 7.894], [-2.066, -3.773, 7.95], [-5.408, -3.708, 7.988], [-2.558, -1.27, 8.057], [-5.183, -6.288, 8.046], [-2.236, -6.31, 8.124], [-4.043, -1.37, 9.042], [-0.692, -1.313, 9.263], [-4.199, -6.343, 9.265], [-4.7, -3.1, 9.426], [-2.992, -7.625, 9.748], [-2.827, -4.251, 9.833], [-6.59, -9.231, 9.853], [-4.659, -7.933, 10.264], [-6.183, -6.484, 10.245], [-2.45, -1.426, 10.381], [-1.081, -2.959, 10.397], [-4.459, -5.27, 10.803], [-0.698, -0.238, 10.846], [-1.211, -4.579, 11.151], [-4.914, -9.537, 11.17], [-4.548, -3.364, 11.828], [-4.689, -6.801, 11.814], [-0.887, -1.775, 11.85], [-3.251, -8.345, 11.873], [-2.826, -5.544, 12.393], [-4.078, -0.463, 12.4], [-6.414, -7.056, 12.405], [-2.665, -2.028, 12.461], [-4.868, -9.299, 13.01], [-1.11, -4.288, 12.996], [-6.587, -8.601, 13.3], [-2.829, -3.591, 13.287], [-6.322, -5.839, 13.891], [-2.535, -0.795, 13.882], [-4.88, -7.363, 13.931], [-1.107, -2.352, 13.925], [-4.458, -4.536, 14.491], [-3.195, -9.562, 14.504], [-3.019, -6.066, 14.536], [-4.28, -1.034, 14.526], [-6.516, -8.316, 15.114], [-2.74, -3.302, 15.111], [-3.198, -7.626, 15.407], [-4.448, -2.596, 15.389], [-2.928, -4.85, 15.997], [-6.672, -9.881, 15.971], [-6.528, -6.387, 16.038], [-2.724, -1.352, 15.99], [-1.053, -3.551, 16.59], [-4.831, -8.579, 16.603], [-4.661, -5.082, 16.632], [-0.865, -0.039, 16.618], [-3.141, -7.316, 17.219], [-4.375, -2.308, 17.196], [-4.861, -6.637, 17.526], [-1.032, -1.596, 17.474], [-4.574, -3.857, 18.105], [-3.264, -8.89, 18.056], [-3.156, -5.389, 18.155], [-4.324, -0.358, 18.08]]}, "structure_relaxed_in_r2scan": {"lattice_angstrom": [[-5.035, 0.0, 0.0], [-2.518, -10.071, 0.0], [-2.969, -2.957, 30.848]], "species": ["Ru", "Ru", "B", "B", "B", "B", "B", "B", "B", "Ru", "B", "Ru", "B", "Ru", "Ru", "B", "B", "B", "B", "B", "B", "C", "C", "C", "C", "C", "C", "C", "C", "C", "C", "C", "C", "C", "C", "C", "C", "C", "C", "C", "C", "C", "C", "C", "C", "C", "C", "C", "C", "C", "C", "C", "C", "C", "C", "C", "C", "C", "C", "C", "C", "C", "C", "C", "C", "C", "C", "C", "C", "C", "C", "C", "C", "C", "C", "C", "C", "C", "C", "C", "C", "C", "C", "C", "C", "C", "C", "C", "C", "C", "C", "C", "C", "C", "C", "C", "C", "C", "C", "C", "C", "C", "C", "C", "C", "C", "C", "C", "C", "C", "C", "C", "C", "C", "C", "C", "C", "C", "C", "C", "C", "C", "C", "C", "C", "C", "C", "C", "C", "C", "C", "C", "C", "C", "C", "C", "C", "C", "C", "C", "C", "C", "C", "C", "C", "C", "C", "C", "C", "C", "C", "C", "C", "C", "C", "C", "C", "C", "C", "C", "C", "C", "C", "C", "C", "C", "C", "C", "C", "C", "B", "C", "B", "B", "B", "B", "B", "B", "Ru", "Ru", "B", "Ru", "Ru", "B", "B", "B", "B", "B", "Ru", "B", "B", "Ru", "Ru", "Ru", "B", "B", "B", "B", "B", "B", "B", "B", "Ru", "Ru", "Ru", "Ru", "B", "B", "B", "B", "B", "B", "B", "B", "Ru", "Ru", "Ru", "Ru", "B", "B", "B", "B", "B", "B", "B", "B", "Ru", "Ru"], "cartesian_positions_angstrom": [[-7.198, -9.626, -12.245], [-3.441, -4.603, -12.195], [-3.288, -1.134, -12.098], [-2.003, -6.163, -12.102], [-5.383, -8.394, -11.528], [-1.767, -3.353, -11.472], [-2.061, -7.738, -11.158], [-3.549, -2.738, -11.094], [-5.679, -9.896, -10.721], [-5.374, -6.404, -10.718], [-2.006, -4.918, -10.699], [-1.883, -1.456, -10.571], [-4.883, -0.212, -10.233], [-5.178, -3.655, -10.093], [-3.736, -8.756, -10.074], [-3.594, -5.212, -9.545], [-3.821, -2.113, -9.385], [-6.722, -7.336, -9.327], [-3.596, -0.461, -9.242], [-3.46, -6.904, -9.208], [-1.732, -5.573, -9.214], [-3.791, -4.608, -8.0], [-3.786, -2.932, -7.987], [-1.241, -3.031, -8.008], [-6.316, -8.03, -7.966], [-3.748, -9.535, -7.947], [-3.797, -7.901, -7.918], [-6.252, -9.673, -7.927], [-1.3, -4.694, -7.939], [-2.507, -2.615, -7.191], [-5.046, -2.63, -7.162], [-2.504, -9.983, -7.145], [-5.049, -4.967, -7.145], [-5.069, -7.629, -7.127], [-5.001, -9.966, -7.134], [-2.548, -4.944, -7.095], [-2.51, -7.656, -7.085], [-5.051, -1.275, -6.339], [-2.496, -1.263, -6.349], [-5.047, -6.294, -6.316], [-2.525, -6.3, -6.298], [-5.044, -3.791, -6.156], [-2.525, -3.772, -6.151], [-5.028, -8.804, -6.137], [-2.52, -8.818, -6.125], [-3.774, -1.26, -5.417], [-1.261, -1.264, -5.399], [-6.3, -6.296, -5.383], [-3.783, -6.3, -5.384], [-1.262, -3.782, -5.296], [-3.783, -3.771, -5.3], [-6.292, -8.82, -5.289], [-3.779, -8.811, -5.285], [-3.779, -2.507, -4.458], [-3.773, -0.014, -4.454], [-1.258, -2.513, -4.455], [-1.26, -5.052, -4.448], [-3.779, -5.045, -4.451], [-1.26, -0.01, -4.45], [-3.776, -7.544, -4.443], [-6.293, -7.548, -4.445], [-5.036, -10.071, -3.561], [-5.036, -7.553, -3.561], [-5.036, -5.036, -3.561], [-2.518, -10.071, -3.561], [-2.518, -7.553, -3.561], [-2.518, -5.036, -3.561], [-2.518, -2.518, -3.561], [-5.036, -2.518, -3.561], [-5.036, -8.812, -2.67], [-5.036, -6.294, -2.67], [-5.036, -3.777, -2.67], [-2.518, -8.812, -2.67], [-2.518, -6.294, -2.67], [-2.518, -3.777, -2.67], [-2.518, -1.259, -2.67], [-5.036, -1.259, -2.67], [-1.259, -1.259, -1.78], [-3.777, -8.812, -1.78], [-3.777, -6.294, -1.78], [-3.777, -1.259, -1.78], [-6.294, -8.812, -1.78], [-6.294, -6.294, -1.78], [-1.259, -3.777, -1.78], [-3.777, -3.777, -1.78], [-3.777, -10.071, -0.89], [-3.777, -7.553, -0.89], [-3.777, -5.036, -0.89], [-3.777, 0.0, -0.89], [-6.294, -7.553, -0.89], [-6.294, -5.036, -0.89], [-1.259, -2.518, -0.89], [-3.777, -2.518, -0.89], [-5.036, -2.518, 0.0], [-2.518, -10.071, 0.0], [-2.518, -7.553, 0.0], [-2.518, -2.518, 0.0], [-5.036, -10.071, 0.0], [-5.036, -7.553, 0.0], [-5.036, -5.036, 0.0], [-2.518, -5.036, 0.0], [-5.036, -1.259, 0.89], [-2.518, -8.812, 0.89], [-2.518, -6.294, 0.89], [-2.518, -1.259, 0.89], [-5.036, -8.812, 0.89], [-5.036, -6.294, 0.89], [-5.036, -3.777, 0.89], [-2.518, -3.777, 0.89], [-3.777, -3.777, 1.78], [-3.777, -1.259, 1.78], [-6.294, -8.812, 1.78], [-1.259, -3.777, 1.78], [-1.259, -1.259, 1.78], [-3.777, -8.812, 1.78], [-3.777, -6.294, 1.78], [-6.294, -6.294, 1.78], [-3.777, -2.518, 2.67], [-6.294, -10.071, 2.67], [-6.294, -7.553, 2.67], [-1.259, -2.518, 2.67], [-3.777, -10.071, 2.67], [-3.777, -7.553, 2.67], [-3.777, -5.036, 2.67], [-1.259, -5.036, 2.67], [-2.518, -5.036, 3.561], [-2.518, -2.518, 3.561], [-5.036, -10.071, 3.561], [-5.036, -5.036, 3.561], [-5.036, -2.518, 3.561], [-2.518, -10.071, 3.561], [-2.518, -7.553, 3.561], [-5.036, -7.553, 3.561], [-2.514, -1.261, 4.44], [-5.039, -1.261, 4.444], [-2.526, -3.786, 4.45], [-5.037, -8.804, 4.451], [-2.524, -8.805, 4.452], [-5.041, -3.782, 4.45], [-5.021, -6.294, 4.46], [-2.518, -6.291, 4.461], [-1.267, -3.776, 5.322], [-6.298, -8.801, 5.321], [-6.286, -6.278, 5.32], [-3.769, -1.283, 5.32], [-1.27, -1.238, 5.336], [-3.788, -8.798, 5.364], [-3.782, -3.791, 5.359], [-3.77, -6.289, 5.404], [-3.773, -0.035, 6.154], [-1.271, -2.494, 6.176], [-6.305, -7.502, 6.195], [-6.28, -5.049, 6.208], [-3.768, -2.562, 6.244], [-3.794, -10.028, 6.258], [-3.757, -5.011, 6.312], [-3.788, -7.572, 6.31], [-5.082, -2.522, 7.067], [-5.0, -0.009, 7.072], [-2.467, -2.549, 7.146], [-2.439, -5.018, 7.169], [-5.089, -10.051, 7.143], [-2.49, -7.574, 7.166], [-5.122, -7.537, 7.181], [-5.076, -5.014, 7.19], [-5.005, -1.255, 7.856], [-7.09, -8.847, 7.865], [-5.582, -8.823, 7.898], [-2.072, -3.783, 7.945], [-5.418, -3.719, 7.986], [-2.593, -1.267, 8.024], [-5.06, -6.286, 8.022], [-2.435, -6.292, 8.136], [-3.988, -1.403, 9.064], [-0.621, -1.321, 9.285], [-4.133, -6.345, 9.246], [-4.648, -3.102, 9.434], [-2.904, -7.692, 9.741], [-2.79, -4.242, 9.86], [-6.487, -9.246, 9.882], [-4.591, -7.951, 10.245], [-6.13, -6.509, 10.251], [-2.382, -1.418, 10.395], [-1.038, -2.974, 10.362], [-4.414, -5.28, 10.789], [-0.623, -0.244, 10.839], [-1.135, -4.593, 11.142], [-4.823, -9.543, 11.186], [-4.503, -3.388, 11.828], [-4.621, -6.815, 11.818], [-0.821, -1.784, 11.856], [-3.189, -8.344, 11.892], [-2.759, -5.568, 12.386], [-4.011, -0.461, 12.411], [-6.345, -7.061, 12.427], [-2.597, -2.031, 12.456], [-4.795, -9.292, 13.022], [-1.051, -4.295, 12.996], [-6.514, -8.604, 13.316], [-2.77, -3.598, 13.274], [-6.251, -5.831, 13.901], [-2.468, -0.791, 13.882], [-4.823, -7.361, 13.944], [-1.047, -2.364, 13.921], [-4.388, -4.527, 14.5], [-3.125, -9.556, 14.529], [-2.952, -6.062, 14.542], [-4.217, -1.033, 14.53], [-6.452, -8.314, 15.13], [-2.669, -3.297, 15.114], [-3.135, -7.615, 15.412], [-4.379, -2.586, 15.391], [-2.855, -4.834, 16.009], [-6.596, -9.873, 15.978], [-6.463, -6.382, 16.041], [-2.658, -1.348, 15.989], [-0.972, -3.538, 16.606], [-4.755, -8.562, 16.614], [-4.586, -5.066, 16.65], [-0.798, -0.028, 16.636], [-3.076, -7.297, 17.229], [-4.307, -2.296, 17.206], [-4.793, -6.619, 17.533], [-0.963, -1.586, 17.486], [-4.505, -3.843, 18.141], [-3.194, -8.86, 18.063], [-3.091, -5.373, 18.177], [-4.263, -0.348, 18.085]]}}], "notes_on_the_results": {"notes": ["at hole barriers under 0.59 eV the Fermi level is inside r²SCAN's own valence band, whose holes may hold the barrier up", "the search could add or remove atoms at the chemical potentials given, as if from a reservoir, and the interface energy includes what that gained; had the two crystals been their only source, with pure elements left over, the same cells would give 4.64 J/m², or less if those elements reacted in turn"]}, "run_times": ["structure search with the learned potential PET-MAD (228 atoms): 1,763 s on 16 vCPUs (AMD EPYC).", "r²SCAN relaxation in our DFT code (228 atoms): 485 s on 16 vCPUs (AMD EPYC).", "r²SCAN single point in our DFT code (228 atoms): 806 s on 16 vCPUs (AMD EPYC)."]}